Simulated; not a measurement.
{"film": "amorphous In–Ga–Zn oxide (In:Ga:Zn = 1:3:6)", "defect": "two H in an oxygen vacancy", "method": "Plane-wave PAW DFT in VASP 6.6.1, with the potentials In_d, Ga_d_GW, Zn, O and H, at 450 eV, in a periodic amorphous cell of about 72 metal atoms, made self-consistent at the one k-point (¼, ¼, ¼). Each run begins with a rough one in PBEsol, which in a charged cell gives a BRMIX warning, as it starts from neutral atoms. Every run is a single point at a structure that r²SCAN relaxed in our DFT code, in a cell that a learned potential had quenched. A defect's structure is a minimum from a search about one site. It needn't be the lowest there, nor its charge the stable one. The cell has one defect for about 100 O, and a uniform background cancels any charge. Its O are matched to the perfect film's by the least movement, which also names any vacant site, and a distance from the defect is from the nearest of that site and its H. r²SCAN and LAK are meta-GGAs, and HSE06 is a screened hybrid. A quadrupole coupling, as NMR sees it, is C_Q = eQV_zz/h, where V_zz is the largest principal value in size of the electric field gradient at the nucleus, with the atoms at rest and no spin. η is that tensor's asymmetry, from 0 to 1, and near 1 the sign of C_Q means little. Q is 2.85783 for ²H, −25.58 for ¹⁷O, 772 for ¹¹⁵In, 107 for ⁷¹Ga and 122 for ⁶⁷Zn, in mb (Pyykkö, Mol. Phys. 116, 1328, 2018), the last good to 8%. The cores are frozen, so their polarisation is left out. The atoms described are any H, any hydroxyl's O, the nearest metal to any H on metal and, where electrons are trapped, the nearby metal or pair of metals whose spheres gain most s electrons in r²SCAN. Beside an H, those must also match the metals that hold the electrons in our DFT code. If that leaves no O or no metal, the most changed one is added, which is that within 4 Å whose 1s level the defect moves most, up or down. In, Ga and Zn count as bonded to O within 2.65, 2.35 and 2.5 Å, and to H within 2.45, 2.2 and 2.25, and H to O within 1.3.", "film's_making": "The film is modelled by 8 cubic, periodic and stoichiometric cells of 154 atoms, with no surface and no hydrogen of their own. A learned potential cooled each from a melt, at 10 K/ps from 1,900 to 700 K, at no pressure. r²SCAN relaxed the cells to zero pressure, though a cube keeps a shear stress of about 1 GPa, and aged them: it put a vacancy (neutral, and +2) or a proton at each O, or a hydride beside each metal atom, relaxed, undid that and relaxed again, and kept any form that was over 0.04 eV lower with no O–O or metal–metal bond. A wider search can still find lower ones. A sputtered or ALD film isn't made so, and its structure may differ.", "known_errors": "Against PySCF's r²SCAN with all electrons in 11 small molecules, the gradients at In, Ga and Zn were on average 10 to 12% too small with the usual potentials, and 2 to 4% with semicore ones, which free the next s and p shells. With either they were about 4% too small at O, and 3% too large at H. In four cells of amorphous InGaZnO₄, semicore potentials raised In's by 10%, Ga's by 9% and Zn's by 4%. No value here is corrected for that. In five defects' cells with the usual potentials, a cutoff of 600 eV or four k-points moved an element's in r²SCAN by under 1% on average. No larger cell was tried, and no second code has repeated a film.", "lab_check": "Against seven measured couplings of Zn, Ga and O in crystalline oxides and hydroxides, r²SCAN's median miss was 20%, which misses our bar of 15%, LAK's 20% and HSE06's 18%. r²SCAN's were 20 to 26% too small at three Ga, 43% at the one Zn, and up to 17% too large at three O. With semicore potentials, which we tried afterwards, its median miss was 18%. We found none at In or H, or in a film.", "series": "Quadrupole couplings: pairs of H in oxygen vacancies in amorphous In–Ga–Zn oxide (In:Ga:Zn = 1:3:6)", "cell": {"name": "cell 8, site 103", "atoms_with_no_defect": "In7 Ga21 Zn42 O84", "side_Å": 12.48, "film's_density_g/cm³": 5.44}, "charge": "+2", "hydrogen_is": "one H on metal and a hydroxyl", "metals_about_the_vacant_site_in_the_perfect_film": "Ga2Zn", "atoms_within_4_Å_of_the_defect_or_described_below,_by_their_numbers_in_this_cell,_xyz_in_Å": "the vacant site: 0.27 0.19 0.05; H 153: 0.00 0.00 0.00; H 154: 2.37 -3.61 0.41; O 108: 3.00 -4.28 0.05; Ga 16: -0.19 -1.39 0.94; Ga 19: -0.42 0.22 -1.64; O 115: 1.45 -2.12 1.27; Zn 63: 2.95 -5.89 1.28; Zn 38: 2.67 -3.96 -2.08; O 151: 0.06 1.79 2.02; Zn 40: 1.82 1.65 1.49; In 6: 4.91 -3.05 -0.17; O 77: 1.12 0.81 -2.41; Zn 67: 1.36 -3.30 2.93; O 82: -0.94 -1.38 -2.30; Ga 10: 3.00 -1.22 1.90; O 120: -1.31 -2.58 0.19; O 102: -0.90 -1.05 2.56; O 133: -1.97 1.24 -1.75; O 114: 1.87 -5.12 2.86; O 90: 0.81 -4.03 -2.09; Zn 30: 0.27 -5.35 -0.92; O 132: 4.35 -1.25 0.70; O 96: 3.07 -2.45 3.25; O 86: 2.24 2.68 -0.14; O 103: 3.90 -2.49 -2.16; Zn 53: -1.73 2.35 1.35; Ga 26: 2.44 1.93 -1.84; O 100: -3.06 1.05 1.19; O 129: 2.89 0.51 2.46; O 72: -0.67 -5.59 0.74; O 113: -1.08 3.66 0.08; Ga 24: -2.29 -2.62 -1.38; O 124: 5.95 -3.62 1.65; Zn 32: 0.32 -6.21 2.37; Zn 33: -3.62 1.36 -0.62; O 99: 4.63 6.14 2.13; O 146: 3.75 5.28 -0.58; O 80: 5.76 -4.46 -1.49", "nuclei": [{"nucleus": "²H of atom 153", "is": "an H on metal", "neighbours_(and_how_many_O_each_metal_has)": "Ga at 1.69 Å (3 O), Ga at 1.70 Å (3 O); nearest O at 2.70 and 2.78 Å", "C_Q_MHz": {"r²SCAN": 0.075, "LAK": 0.078, "HSE06": 0.078}, "η": {"r²SCAN": 0.34, "LAK": 0.34, "HSE06": 0.34}}, {"nucleus": "²H of atom 154", "is": "a hydroxyl's H", "neighbours_(and_how_many_O_each_metal_has)": "nearest O at 0.982 and 1.95 Å; its O has Zn at 2.03 Å (5 O), Zn at 2.19 Å (4 O), In at 2.28 Å (6 O)", "C_Q_MHz": {"r²SCAN": 0.245, "LAK": 0.244, "HSE06": 0.246}, "η": {"r²SCAN": 0.03, "LAK": 0.03, "HSE06": 0.03}}, {"nucleus": "¹⁷O of atom 108", "is": "a hydroxyl's O", "neighbours_(and_how_many_O_each_metal_has)": "Zn at 2.03 Å (5 O), Zn at 2.19 Å (4 O), In at 2.28 Å (6 O); H at 0.982 Å", "from_the_defect_Å": 0.98, "in_the_perfect_film": "Zn at 1.90 Å (4 O), Zn at 1.97 Å (4 O), In at 2.11 Å (6 O)", "moved_from_there_Å": 0.31, "in_the_perfect_film_in_r²SCAN": {"C_Q_MHz": 5.17, "η": 0.47}, "C_Q_MHz": {"r²SCAN": -5.03, "LAK": -5.31, "HSE06": -5.08}, "η": {"r²SCAN": 0.58, "LAK": 0.51, "HSE06": 0.6}}, {"nucleus": "⁷¹Ga of atom 16", "is": "the nearest metal to an H on metal", "neighbours": "O at 1.80, 1.80 and 1.83 Å; H at 1.69 Å; nearest metal Ga at 3.04 Å", "from_the_defect_Å": 1.69, "in_the_perfect_film": "O at 1.81, 1.82, 1.83 and 1.83 Å; nearest metal Ga at 3.08 Å", "moved_from_there_Å": 0.1, "in_the_perfect_film_in_r²SCAN": {"C_Q_MHz": -5.0, "η": 0.53}, "C_Q_MHz": {"r²SCAN": 16.8, "LAK": 16.8, "HSE06": 17.8}, "η": {"r²SCAN": 0.32, "LAK": 0.32, "HSE06": 0.31}}], "other_atoms_within_4_Å": {"columns": "the atom (and its neighbours), its distance from the defect in Å, C_Q in MHz in the perfect film in r²SCAN, the same here in r²SCAN, LAK and HSE06, and η here in r²SCAN", "rows": ["Ga 19 (3 O and 1 H, was 4 O) 1.70 -9.4 18.8 18.8 20.0 0.36", "O 115 (Ga2Zn) 1.95 4.26 3.52 3.26 3.65 0.36", "Zn 63 (5 O, was 4 O) 2.51 -19.9 10.0 10.3 10.3 0.17", "Zn 38 (4 O) 2.53 -18.9 -30.0 -30.3 -31.4 0.93", "O 151 (GaZn2) 2.55 -3.12 4.20 3.93 4.39 0.71", "Zn 40 (3 O, was 4 O) 2.57 -18.4 56.2 57.0 56.6 0.35", "In 6 (6 O) 2.67 -191 -242 -241 -255 0.76", "O 77 (Ga2Zn) 2.68 5.78 5.94 5.51 6.16 0.58", "Zn 67 (4 O) 2.74 20.7 18.7 19.3 18.9 0.46", "O 82 (InGa2Zn) 2.85 -4.02 -4.30 -4.04 -4.50 0.87", "Ga 10 (4 O) 2.89 18.0 20.2 20.2 20.8 0.43", "O 120 (Ga2Zn) 2.90 4.93 4.95 4.58 5.18 0.62", "O 102 (InGaZn) 2.91 4.36 4.98 4.66 5.22 0.35", "O 133 (GaZn3) 2.92 3.54 -3.65 -3.49 -3.81 0.89", "O 114 (Zn4) 2.92 -2.39 2.28 2.17 2.34 0.90", "O 90 (InZn2) 2.97 5.14 5.15 4.69 5.42 0.50", "Zn 30 (3 O) 3.03 52.4 53.0 53.9 53.8 0.33", "O 132 (In2Ga) 3.10 3.93 3.90 3.56 4.06 0.28", "O 96 (Ga2Zn) 3.15 3.94 4.14 3.79 4.38 0.60", "O 86 (Ga2Zn2) 3.18 2.50 2.34 2.19 2.45 0.51", "O 103 (InZn3) 3.19 -2.79 -2.53 -2.33 -2.57 0.60", "Zn 53 (4 O) 3.22 34.3 -27.3 -27.5 -28.6 0.87", "Ga 26 (4 O) 3.36 10.6 10.9 10.9 11.4 0.22", "O 100 (Zn3) 3.45 4.34 3.90 3.68 3.96 0.45", "O 129 (GaZn2) 3.57 4.23 4.43 4.08 4.65 0.20", "O 72 (Zn4) 3.64 1.93 2.00 1.89 2.04 0.60", "O 113 (Zn4) 3.72 1.32 1.35 1.32 1.35 0.74", "Ga 24 (5 O) 3.74 -18.7 -18.0 -18.1 -18.7 0.33", "O 124 (InGaZn) 3.79 3.27 3.62 3.38 3.77 0.54", "Zn 32 (4 O) 3.85 14.5 15.9 16.2 16.4 0.60", "Zn 33 (4 O) 3.92 12.6 11.8 12.0 12.0 0.93", "O 99 (GaZn2) 3.95 4.60 4.63 4.35 4.81 0.18", "O 146 (Ga2Zn2, was Ga2Zn) 3.98 5.35 4.16 4.00 4.29 0.53", "O 80 (InZn3) 3.98 1.88 2.20 2.06 2.31 0.38"]}, "run_times": ["r²SCAN ground state, with core levels and field gradients, in VASP, 2 runs (154 to 155 atoms): 494 to 627 s each on 16 vCPUs (AMD EPYC).", "LAK ground state, with core levels and field gradients, in VASP (155 atoms): 761 s on 16 vCPUs (AMD EPYC).", "HSE06 ground state, with core levels and field gradients, in VASP (155 atoms): 2,356 s on 16 vCPUs (Intel Xeon)."]}